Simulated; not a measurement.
{"formula": "Bi2S2BrCl", "space_group": "Pmm2", "property": "refractive index and optical absorption", "method": {"name": "r²SCAN+rVV10 by independent particles, moved to HSE06's gap, without excitons, local fields, phonons or spin–orbit coupling", "program": "dft", "known_error": "In our tests on 54 crystals with direct gaps over 1.2 eV, it missed the refractive index measured below the gap by 3% on average, while Abbe numbers were about a quarter too high, and absorption near the edge was often only half the measured."}, "notes": ["Local fields would lower the index and the absorption most for light polarised perpendicular to its layers. In our tests on four layered semiconductors, that index less the one within the layers was 0.2 to 0.6 too high, so a large birefringence may be half the real one, and a small one many times too small or of the wrong sign. If p, d or f levels of Bi form a band edge, spin–orbit coupling mixes them, which can shrink the spread between polarisations.", "The onsets share the error of HSE06's gap. In our tests on 56 compounds of Tl, Pb or Bi, HSE06 without spin–orbit coupling missed the measured gap by 0.5 eV on average, and was usually too wide.", "Coordinates of k are in the reciprocal axes of the conventional cell.", "The remaining notes are on the crystal's structure and ground state.", "Without spin–orbit coupling, the gap in r²SCAN+rVV10 of a compound of Pb, Bi or Po can be far wider than the real one, as it is in PbTe and Bi₂Te₃.", "With spin–orbit coupling a gap in r²SCAN+rVV10 is usually too narrow, so it needn't be nearer the real one than the gap without."], "caution": "Some of these results are doubtful; see the notes after them.", "values": {"refractive_index_at_long_wavelengths": 2.92, "electronic_permittivity": 8.51, "refractive_index_at_589_nm": 3.56, "refractive_index_at_589_nm_by_polarisation": {"along a": 3.05, "along b": 4.54, "along c": 2.85}, "birefringence_at_long_wavelengths": 0.713, "birefringence_at_589_nm": 1.688, "abbe_number": null, "onset_of_direct_absorption_at_1_per_μm_eV": 2.32, "onset_above_band_gap_eV": 0.19, "onset_of_direct_absorption_at_10_per_μm_eV": 2.46, "direct_absorption_at_589_nm_per_μm": 0, "efficiency_of_an_ideal_solar_cell_0.5_μm_thick_by_direct_absorption_percent": 14.4}, "structure": {"cell": {"a": 4.106, "b": 5.537, "c": 7.663}, "sites": [["Bi", "1a", 0, 0, 0], ["Bi", "1d", 0.5, 0.5, 0.3125], ["S", "1b", 0, 0.5, 0.0653], ["S", "1c", 0.5, 0, 0.2482], ["Br", "1b", 0, 0.5, 0.579], ["Cl", "1c", 0.5, 0, 0.7574]], "relaxed_in": "r²SCAN+rVV10", "starting_structure": "a calculated one, made by putting other elements into a structure from the Materials Project or the Crystallography Open Database and relaxing it with the learned potential PET-OMat"}, "ground_state": {"method": "r²SCAN+rVV10", "program": "dft", "energy_above_hull_meV_per_atom": 61, "magnetic_order": "none"}, "notes_on_the_results": {"notes": ["Every transition is moved up by 0.36 eV, which makes the least direct gap 2.30 eV, as in HSE06. The band gap in HSE06 is 2.13 eV, and without phonons nothing is absorbed between the two.", "The transition across r²SCAN+rVV10's least direct gap, at the zone-boundary point k = (0.5, 0.5, 0), is allowed: its Kane energy 2|p|²/m is 3.57 eV, as a mean over polarisations (0.00 along a, 11 along b and 0.00 along c). Another strong transition lies only 0.08 eV higher, and isn't counted.", "Some polarisation reaches 1 per μm at 2.30 eV, and at 2.53 eV all of them do, a spread of 0.23 eV. By axis, it is first reached at 2.50 eV along a, 2.30 eV along b and 2.53 eV along c.", "Up to 9 eV, the mean ε₂, smoothed by 0.1 eV, has peaks of 14 at 2.6 eV, 10 at 3.5 eV and 12 at 4.6 eV.", "The mean index rises by 1.6753 from 656 to 486 nm, for an Abbe number of 1.5, which doesn't count, since the crystal absorbs at or near those wavelengths.", "Sunlight (AM1.5G) offers 11.8 mA/cm² above the band gap of 2.13 eV, of which a film 500 nm thick on a mirror, with no reflection at its front, absorbs 8.6 by direct transitions. With only the radiative loss of a perfect absorber with that gap, a film's efficiency would be 14.4%.", "Spin–orbit coupling, which is left out, narrows the least direct gap by 0.58 eV, and may move the onsets by as much. The absorption at 589 nm could then be much stronger. A solar cell's efficiency could be far from this one.", "The remaining notes are on the crystal's structure and ground state.", "The crystal's relaxation moved far from the starting structure."]}, "run_times": {"this_property": ["HSE06 single point with band energies (6 atoms, 64 k-points, bands at 5 k-points): 27 s on 16 vCPUs (Intel Xeon).", "r²SCAN+rVV10 single point with independent-particle optics (6 atoms, 96 k-points, 48-point k-mesh for the optics, 60 bands, k·p interpolation between the k-points): 96 s on 4 vCPUs (Intel Xeon).", "r²SCAN+rVV10 single point with independent-particle optics (6 atoms, 96 k-points, 1 k-point for the optics, 12 empty bands): 18 s on 4 vCPUs (Intel Xeon).", "Together these used 15 vCPU-minutes."]}}